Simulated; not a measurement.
{"formula": "BiCuO(AsO4)", "space_group": "P-1", "property": "band gap", "method": {"name": "HSE06, without phonons or spin–orbit coupling, but for the values that name the coupling", "program": "dft", "known_error": "In our tests on nine magnetic oxides of copper, HSE06's gap was always wider than the measured one, by 1.4 eV on average."}, "notes": ["Whether the gap is direct is judged in the zone of the magnetic cell, which is twice as large as the crystal's primitive cell and folds its bands.", "Excitations within a partly filled d shell can absorb light far below this gap.", "That is with the moments along c, and is only an estimate, since a magnet's band edges may be other states in the two methods.", "The remaining notes are on the crystal's structure and ground state.", "r²SCAN binds monovalent Cu in oxides too weakly against divalent Cu and the metal, by about 0.1 eV for each Cu atom in our test against measurement. So it makes Cu₂O unstable against CuO and Cu, though the real one is stable.", "r²SCAN can choose the wrong magnetic order, or give one to a crystal that really has none."], "structure": {"cell": {"a": 5.139, "b": 6.821, "c": 7.382, "alpha": 112.71, "beta": 98.39, "gamma": 105.97}, "sites": [["Bi", "2i", 0.0977, 0.027, 0.2592], ["Cu", "2i", 0.3317, 0.7448, 0.8778], ["As", "2i", 0.3486, 0.6064, 0.3064], ["O", "2i", 0.079, 0.37, 0.2671], ["O", "2i", 0.2339, 0.7222, 0.1607], ["O", "2i", 0.2767, 0.0422, 0.0193], ["O", "2i", 0.3655, 0.4489, 0.7489], ["O", "2i", 0.442, 0.7931, 0.5589]], "relaxed_in": "r²SCAN", "starting_structure": "a calculated one from the Open Quantum Materials Database"}, "values": {"band_gap_eV": 3.87, "gap_type": "indirect", "least_direct_gap_eV": 3.91, "band_gap_with_spin_orbit_eV": 3.84, "sizes_of_the_largest_moments_within_atomic_spheres_μB": {"Cu": 0.77}}, "ground_state": {"method": "r²SCAN", "program": "dft", "energy_above_hull_meV_per_atom": 35, "band_gap_eV": 1.48, "band_gap_with_spin_orbit_eV": 1.45, "magnetic_order": "antiferromagnetic"}, "notes_on_the_results": {"notes": ["The gap with spin–orbit coupling is HSE06's, less the 0.03 eV that the coupling takes from the gap in r²SCAN on this structure."]}, "run_times": {"this_property": ["HSE06 single point with band energies (32 atoms, 18 k-points, bands at 8 k-points, spin-polarised): 1.7 min on 16 vCPUs (AMD EPYC)."]}}